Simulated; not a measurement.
{"formula": "TaFe2B", "space_group": "Cmcm", "property": "altermagnetism and spin splitting", "method": {"name": "r²SCAN", "program": "dft", "known_error": "Its classing of a given order agreed with a second analysis for all 137 antiferromagnets in our tests, so it is as sure as the calculated order and structure."}, "notes": ["The values leave out spin–orbit coupling.", "The remaining notes are on the crystal's structure and ground state.", "r²SCAN puts the magnetic metals Cr, Fe and Co too low in energy beside many of their compounds, so one that has been made can seem unstable, most of all where that element is among its competing phases.", "r²SCAN can give a metal moments that are too large, or that the real one lacks, and can choose the wrong order."], "caution": "The crystal's structure or ground state is in some doubt; see the notes after the results.", "structure": {"cell": {"a": 3.074, "b": 8.764, "c": 6.569}, "sites": [["Ta", "4c", 0, 0.0544, 0.25], ["Fe", "8f", 0, 0.3487, 0.0537], ["B", "4c", 0, 0.7699, 0.25]], "relaxed_in": "r²SCAN", "starting_structure": "a calculated one from the Alexandria database"}, "values": {"is_altermagnet": false, "largest_spin_moment_within_a_sphere_μB": 1.88, "best_other_order_less_best_altermagnet_meV_per_magnetic_atom": -40}, "ground_state": {"method": "r²SCAN", "program": "dft", "energy_above_hull_meV_per_atom": 89, "magnetic_order": "antiferromagnetic"}, "notes_on_the_results": {"notes": ["In the calculated order, spins are parallel out to 2.58 Å, and opposed in all of the Fe–Fe pairs at 2.74 Å and in none at 3.07 Å. The real crystal's pattern can be another.", "It isn't an altermagnet, since a translation takes one spin's atoms to the other's, which makes the two spins' bands the same at every k-point. Of the orders that were searched, the best altermagnet lies 40 meV per Fe higher. That compares the best order of each sort on the structure and k-points of the search's rougher runs, and so leaves out what each gains by relaxing.", "The remaining notes are on the crystal's structure and ground state.", "Against the structure on which the magnetic orders were first compared, the lowest one's relaxation strains the crystal by up to 1.4% and shifts atoms by up to 0.06 Å."]}}